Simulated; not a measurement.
{"material": "amorphous SiO₂/largely crystalline HfO₂ with an oxide layer of 50% In and 50% U", "family": "dipole layers between amorphous silica and largely crystalline hafnia", "design": {"dopant": "U", "codopant": "In", "share": 50}, "added_cations_1e14_per_cm2": {"In": 3.63, "U": 3.63}, "method": "Learned potentials made this structure. NEP89 quenched the two films, and PET-MAD relaxed them, and then, with every mass set to 25 u, melted the middle of the stack at 5000 K, held it at 3200 K for 4.5 ps, cooled it to 1400 K in 9 ps and then to 100 K, and relaxed it. r²SCAN at 500 eV (PAW, Γ point, dipole correction) then relaxed it for up to 12 steps, towards 0.12 eV/Å. Atoms tagged 0 stayed where the potentials put them, and those tagged 2 moved as one body. The undoped stacks' and crystalline oxides' values were calculated beforehand in the DFT code, with the same PAW files. A threshold shift is the vacuum step of a blank, which is the same stack with a layer of HfO₂, less this stack's.", "check_against_measurements": "This method missed its check: for six elements, differences between mean shifts were 0.32 V off, where 0.25 was allowed and predicting no change gives 0.44. That supports a large change's direction, and not its size. The other quantities are unchecked. No measured shift was compared for In. No measured shift was compared for U.", "limits": "There is no silicon channel, gate metal or fixed charge, and the layer was put at the interface by hand. The potentials have no explicit long-range electrostatics. PET-MAD's energies favour large dipoles more than r²SCAN's do, so it probably exaggerates differences between layers. The slab's free faces can set its gap. The melt's height is fixed by an assumed volume for each oxide, which the added thickness mostly repeats.", "note": "This is one small glass. Its step scatters from glass to glass by 0.6 to 1.2 V, depending on the layer, so only the mean of many is a prediction. A state's shares are as the DFT code divides it among the atoms, and another division would give other shares.", "zero_of_the_shifts": "The blank only adds HfO₂ to HfO₂, which should shift nothing, yet its vacuum step lies 0.26 ± 0.05 V from that of the stack with no layer, for an unknown cause. So the zero of these shifts is unsure by about that much, and those from the blank were mostly more negative than the measured ones. This layer's mean shift is negative from the blank and positive from the stack with no layer, so the calculation doesn't show which way it moves a threshold.", "threshold_shift_of_all_cells_V": {"mean": -0.14, "standard_error": 0.062, "cells": 125, "mean_from_the_stack_with_no_layer": 0.115}, "r2SCAN": {"vacuum_step_hafnia_less_silica_eV": -2.236, "slab_gap_eV": 1.306, "highest_filled_state_shares": {"O": 0.94, "Si": 0.03, "Hf": 0.01, "In": 0.01, "U": 0.01}, "lowest_empty_state_shares": {"O": 0.08, "Si": 0.0, "Hf": 0.0, "In": 0.0, "U": 0.92}, "threshold_shift_V": 1.261, "largest_force_left_eV_per_angstrom": 1.158, "dopants": {"In": {"effective_coordination_number": 4.73, "oxygen_bond_angstrom": 2.103, "share_of_its_oxygens_on_Si": 0.33, "share_of_its_oxygens_on_Hf": 0.33}, "U": {"effective_coordination_number": 4.5, "oxygen_bond_angstrom": 2.027, "share_of_its_oxygens_on_Si": 0.14, "share_of_its_oxygens_on_Hf": 0.59}}, "Si_O_Si_bridges": 42, "oxygens_on_one_Si": 13, "O_O_bonds": 0}, "structure_from_the_learned_potentials": {"cell_angstrom": [10.5, 10.5, 30.0], "elements": "O O O O O O Si O Si Si Si O O O O O Si Si Si O O O O O O Si Si Si O O O Si O O O O Si O O O O Si O O O O Si Si O O Si Si O O Si O O O O O Si Si Si Si O O O Si O O O Si O O Hf O O Hf O Hf O O O Hf O Hf O O O O Hf O Hf Hf Hf Hf O O O O O O Hf O O O Hf O Hf O O O O Hf O O Hf Hf O O O Hf O O Hf O Hf O O O Hf Hf O O O Hf Hf O O O O Hf O O O O O In O U U U O O O O O O O In O U O O O O O O In In", "tags": "10111001101101000101001001100010000101111001000010001111001111100101010121112212222122111221211121121122211112112222121221122112211122122111222111111111111111111111111111", "positions_angstrom": [[7.854, 2.544, 10.036], [5.072, 6.774, 6.623], [5.899, 4.268, 9.575], [7.617, 4.387, 11.652], [0.125, 8.301, 11.902], [7.881, 7.636, 6.286], [1.552, 8.604, 6.628], [6.871, 8.533, 11.196], [4.612, 5.272, 9.733], [4.148, 9.952, 6.461], [9.046, 0.606, 13.53], [3.639, 4.818, 10.893], [2.979, 3.093, 6.53], [1.391, 0.072, 15.274], [3.766, 5.393, 8.353], [9.77, 1.144, 8.717], [4.413, 2.364, 6.762], [6.965, 10.127, 11.356], [8.202, 1.289, 9.121], [3.826, 1.539, 13.296], [1.189, 4.68, 8.112], [5.832, 3.13, 6.454], [2.351, 9.717, 12.418], [2.469, 7.542, 7.493], [9.342, 5.638, 5.565], [0.601, 6.79, 11.704], [4.59, 1.335, 11.806], [9.357, 4.074, 6.011], [6.7, 7.83, 8.477], [0.802, 9.751, 7.492], [1.024, 6.538, 10.138], [0.252, 5.694, 8.973], [4.373, 0.968, 5.913], [9.897, 6.681, 7.972], [2.63, 5.498, 6.03], [7.987, 6.504, 10.256], [3.447, 0.871, 8.915], [8.53, 10.221, 14.829], [0.717, 10.094, 10.227], [5.599, 2.589, 11.569], [9.816, 5.866, 12.121], [7.42, 2.819, 6.733], [1.883, 1.278, 8.731], [4.802, 6.794, 14.085], [0.444, 3.66, 5.923], [4.423, 2.023, 8.35], [1.805, 4.212, 6.655], [0.62, 0.262, 8.731], [0.287, 4.586, 15.024], [3.784, 10.035, 8.053], [9.432, 7.019, 6.432], [6.34, 7.835, 6.9], [5.496, 0.008, 11.919], [9.733, 4.728, 9.822], [6.704, 7.419, 10.039], [1.814, 6.5, 12.752], [8.34, 2.939, 5.325], [7.462, 1.465, 7.667], [9.33, 2.072, 14.174], [3.664, 0.996, 10.526], [3.818, 2.961, 14.356], [8.779, 5.321, 10.999], [4.886, 8.126, 19.594], [3.541, 6.37, 7.078], [8.438, 3.956, 7.409], [7.474, 0.05, 9.863], [2.795, 9.296, 5.755], [6.692, 3.422, 10.715], [5.598, 9.187, 6.336], [10.431, 0.184, 12.806], [0.24, 7.899, 5.889], [0.858, 9.748, 11.832], [7.74, 2.952, 22.656], [1.087, 4.483, 20.604], [2.237, 6.328, 20.428], [5.137, 9.644, 15.289], [7.74, 9.953, 22.657], [3.901, 1.198, 23.154], [3.623, 1.266, 21.013], [1.236, 6.447, 24.249], [7.784, 1.2, 24.614], [10.268, 6.449, 22.855], [10.267, 2.949, 22.857], [7.634, 2.991, 20.517], [2.531, 4.698, 24.625], [1.236, 2.947, 24.249], [6.342, 1.148, 20.502], [7.927, 0.388, 12.395], [8.824, 1.226, 20.987], [7.783, 4.7, 24.612], [6.491, 2.947, 24.243], [3.766, 7.701, 20.787], [9.154, 4.698, 23.141], [2.437, 2.925, 20.636], [4.974, 4.669, 19.339], [7.676, 9.939, 20.46], [0.09, 1.198, 24.67], [2.892, 2.766, 15.717], [8.771, 8.951, 17.018], [5.344, 1.197, 24.675], [2.806, 8.216, 15.246], [4.963, 4.567, 17.221], [1.237, 9.947, 24.25], [0.089, 4.699, 24.671], [2.49, 6.451, 22.668], [6.442, 7.713, 16.38], [10.089, 4.772, 19.272], [6.444, 4.677, 20.802], [2.889, 4.211, 17.177], [10.266, 9.947, 22.858], [0.763, 6.37, 19.011], [6.279, 8.417, 20.586], [5.014, 9.948, 22.862], [6.49, 6.447, 24.243], [2.531, 1.201, 24.626], [5.343, 8.197, 24.674], [6.955, 9.853, 16.342], [9.154, 1.198, 23.142], [9.334, 9.971, 19.268], [2.489, 2.952, 22.666], [7.741, 6.452, 22.656], [7.391, 6.519, 20.561], [9.133, 2.949, 19.099], [2.531, 8.2, 24.623], [3.903, 8.197, 23.152], [0.775, 8.528, 17.578], [10.136, 8.039, 19.139], [5.343, 4.698, 24.674], [7.783, 8.199, 24.611], [5.365, 3.207, 14.664], [2.338, 10.112, 20.415], [10.267, 1.198, 19.236], [0.089, 8.196, 24.671], [5.014, 2.948, 22.862], [1.023, 1.482, 20.801], [6.491, 9.946, 24.244], [9.154, 8.198, 23.141], [8.447, 3.76, 16.383], [3.581, 2.996, 18.942], [8.813, 8.161, 20.97], [5.015, 6.447, 22.86], [3.901, 4.697, 23.153], [2.489, 9.954, 22.667], [3.68, 4.66, 21.068], [2.801, 5.79, 16.033], [0.842, 3.82, 17.734], [10.439, 7.892, 14.979], [6.43, 3.28, 16.394], [8.733, 6.4, 19.023], [10.226, 2.991, 15.897], [4.562, 7.513, 15.975], [10.421, 9.567, 16.087], [8.913, 4.702, 20.996], [4.128, 0.822, 17.423], [10.034, 1.308, 17.036], [1.204, 8.361, 20.467], [3.174, 5.598, 18.815], [1.497, 0.254, 18.774], [6.667, 1.255, 16.766], [1.332, 6.462, 14.802], [6.674, 9.957, 18.527], [5.19, 1.071, 18.833], [6.32, 3.063, 18.868], [5.699, 6.579, 19.336], [4.235, 9.75, 19.676], [3.058, 4.077, 13.536], [4.332, 8.069, 17.971], [5.267, 6.691, 10.273], [3.229, 10.077, 14.259], [3.802, 5.722, 12.666]]}, "structure_after_r2SCAN": {"cell_angstrom": [10.5, 10.5, 30.0], "elements": "O O O O O O Si O Si Si Si O O O O O Si Si Si O O O O O O Si Si Si O O O Si O O O O Si O O O O Si O O O O Si Si O O Si Si O O Si O O O O O Si Si Si Si O O O Si O O O Si O O Hf O O Hf O Hf O O O Hf O Hf O O O O Hf O Hf Hf Hf Hf O O O O O O Hf O O O Hf O Hf O O O O Hf O O Hf Hf O O O Hf O O Hf O Hf O O O Hf Hf O O O Hf Hf O O O O Hf O O O O O In O U U U O O O O O O O In O U O O O O O O In In", "tags": "10111001101101000101001001100010000101111001000010001111001111100101010121112212222122111221211121121122211112112222121221122112211122122111222111111111111111111111111111", "positions_angstrom": [[7.823, 2.485, 10.078], [5.072, 6.774, 6.623], [5.849, 4.193, 9.606], [7.576, 4.302, 11.669], [0.072, 8.182, 11.781], [7.881, 7.636, 6.286], [1.552, 8.604, 6.628], [7.053, 8.394, 11.147], [4.584, 5.232, 9.736], [4.148, 9.952, 6.461], [9.083, 0.458, 13.358], [3.553, 4.729, 10.816], [2.979, 3.093, 6.53], [1.465, -0.309, 15.17], [3.766, 5.393, 8.353], [9.77, 1.144, 8.717], [4.413, 2.364, 6.762], [7.055, 9.989, 11.198], [8.202, 1.289, 9.121], [3.956, 1.125, 13.254], [1.189, 4.68, 8.112], [5.832, 3.13, 6.454], [2.381, 9.43, 12.288], [2.469, 7.542, 7.493], [9.342, 5.638, 5.565], [0.536, 6.652, 11.743], [4.657, 1.122, 11.732], [9.357, 4.074, 6.011], [6.7, 7.83, 8.477], [0.802, 9.751, 7.492], [1.039, 6.434, 10.191], [0.252, 5.694, 8.973], [4.373, 0.968, 5.913], [9.897, 6.681, 7.972], [2.63, 5.498, 6.03], [7.924, 6.304, 10.118], [3.447, 0.871, 8.915], [8.502, 10.072, 14.615], [0.724, 10.041, 10.189], [5.582, 2.442, 11.564], [9.704, 5.783, 12.104], [7.42, 2.819, 6.733], [1.883, 1.278, 8.731], [4.88, 6.335, 13.919], [0.444, 3.66, 5.923], [4.423, 2.023, 8.35], [1.805, 4.212, 6.655], [0.62, 0.262, 8.731], [0.278, 4.37, 14.97], [3.784, 10.035, 8.053], [9.432, 7.019, 6.432], [6.34, 7.835, 6.9], [5.574, -0.19, 11.735], [9.75, 4.664, 9.795], [6.705, 7.307, 9.996], [1.658, 6.268, 12.87], [8.34, 2.939, 5.325], [7.462, 1.465, 7.667], [9.364, 1.922, 14.035], [3.648, 0.881, 10.518], [3.962, 2.547, 14.216], [8.736, 5.201, 10.945], [5.099, 7.53, 19.347], [3.541, 6.37, 7.078], [8.438, 3.956, 7.409], [7.512, -0.044, 9.723], [2.795, 9.296, 5.755], [6.64, 3.349, 10.738], [5.598, 9.187, 6.336], [10.522, 0.039, 12.769], [0.24, 7.899, 5.889], [0.881, 9.576, 11.741], [7.994, 2.332, 22.385], [1.328, 3.834, 20.32], [2.472, 5.722, 20.265], [5.16, 9.196, 15.03], [7.993, 9.333, 22.386], [4.155, 0.578, 22.882], [3.865, 0.672, 20.726], [1.49, 5.827, 23.977], [8.037, 0.58, 24.342], [10.522, 5.829, 22.584], [10.521, 2.329, 22.586], [7.83, 2.413, 20.252], [2.784, 4.078, 24.354], [1.49, 2.327, 23.978], [6.626, 0.612, 20.222], [8.008, 0.322, 12.192], [9.123, 0.599, 20.721], [8.037, 4.08, 24.34], [6.744, 2.327, 23.972], [4.057, 7.03, 20.567], [9.407, 4.078, 22.87], [2.71, 2.358, 20.357], [5.234, 4.153, 19.107], [7.806, 9.364, 20.223], [0.344, 0.578, 24.398], [3.108, 2.317, 15.608], [8.773, 8.665, 16.601], [5.597, 0.577, 24.403], [2.858, 7.835, 15.141], [5.152, 4.188, 16.975], [1.49, 9.327, 23.978], [0.343, 4.079, 24.4], [2.743, 5.831, 22.396], [6.558, 7.348, 16.038], [10.287, 4.247, 19.03], [6.708, 4.119, 20.546], [3.093, 3.829, 16.972], [10.52, 9.327, 22.587], [1.002, 5.827, 18.903], [6.498, 7.845, 20.324], [5.268, 9.328, 22.59], [6.744, 5.827, 23.971], [2.784, 0.581, 24.355], [5.597, 7.577, 24.403], [6.956, 9.454, 15.998], [9.407, 0.578, 22.87], [9.279, 9.35, 18.889], [2.742, 2.332, 22.395], [7.994, 5.832, 22.385], [7.693, 5.971, 20.278], [9.364, 2.372, 18.899], [2.785, 7.58, 24.352], [4.156, 7.577, 22.881], [0.568, 7.426, 16.936], [10.552, 7.576, 18.901], [5.597, 4.077, 24.403], [8.036, 7.579, 24.34], [5.51, 2.872, 14.461], [2.506, 9.476, 20.151], [10.324, 0.53, 18.955], [0.343, 7.576, 24.4], [5.268, 2.328, 22.59], [1.365, 0.821, 20.224], [6.744, 9.326, 23.972], [9.408, 7.578, 22.87], [8.617, 3.313, 16.326], [3.82, 2.462, 18.655], [9.082, 7.592, 20.725], [5.268, 5.827, 22.589], [4.155, 4.077, 22.882], [2.742, 9.334, 22.396], [3.947, 4.038, 20.811], [2.88, 5.355, 15.786], [1.009, 3.397, 17.425], [10.399, 7.864, 14.448], [6.594, 2.88, 16.174], [9.003, 5.878, 18.75], [10.397, 2.662, 15.7], [4.666, 7.003, 15.757], [10.431, 9.22, 15.845], [9.156, 4.153, 20.741], [3.993, 0.141, 17.384], [10.186, 0.89, 16.836], [1.521, 7.717, 20.377], [3.405, 5.067, 18.62], [1.264, -0.92, 18.526], [6.483, 0.822, 16.558], [1.21, 6.387, 15.031], [6.663, 9.433, 18.208], [5.306, 0.537, 18.55], [6.519, 2.544, 18.6], [5.992, 6.029, 19.045], [4.381, 9.119, 19.48], [3.099, 3.55, 13.356], [4.484, 7.461, 17.754], [5.251, 6.642, 10.262], [3.269, 9.663, 14.11], [3.54, 5.384, 12.678]]}, "run_times": ["melt and quench of 2 cells with the learned potential PET-MAD, 64 runs (170 atoms): 2,720 to 5,560 s each on 4 vCPUs (AMD EPYC, Intel Xeon).", "r²SCAN relaxation, 128 runs (170 atoms): 458 to 3,159 s each on 16 vCPUs (AMD EPYC, Intel Xeon).", "HSE06 single point, 4 runs (170 atoms): 828 to 1,350 s each on 16 vCPUs (AMD EPYC, Intel Xeon)."]}